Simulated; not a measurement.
{"formula": "SrMgSbF", "space_group": "P4/nmm", "property": "point defect", "of": {"defect": "Sr vacancy"}, "method": {"name": "r²SCAN supercell at one k-point, searched from several starting structures in PBEsol, corrected for its size, and set against HSE06's band edges", "program": "VASP 6.6.1, with our DFT code for the band edges and the permittivity, and pydefect 0.10.1 for the correction"}, "notes": ["Charges from +2 to −2 were calculated, in a supercell of 48 atoms whose images lie 10.0 Å apart. There, at one mean-value k-point, away from Γ, VASP relaxed nine defect structures with PBEsol, and then, with r²SCAN, the best at each charge that the defect held. A relaxation stops, often at its first step in the second functional, once it is predicted to gain under 4 meV more in the first or 8 meV in the second, and that gain is counted. One that runs out of steps may have up to 50 meV left. The size correction (after Kumagai and Oba) uses a static permittivity of 14.8 to 15.7 by axis.", "At a charge of 0 or above, the vacancy's holes can bond the anions around it in many ways. So further starting structures brought those anions together, or moved one towards the empty site. The most promising new structures, if any, were also relaxed in r²SCAN, and count where it finds them clearly lower. A still lower one isn't ruled out.", "The remaining notes are on the crystal's structure and ground state.", "The gap in r²SCAN is typically 20 to 30% too narrow, by our tests.", "With spin–orbit coupling a gap in r²SCAN is usually too narrow, so it needn't be nearer the real one than the gap without."], "values": {"host_band_gap_eV": 1.69, "stable_charges": [0, -1, -2], "transition_levels": [{"charges": "0/-1", "above_valence_band_eV": 0.03, "below_conduction_band_eV": 1.65, "kind": "shallow acceptor"}, {"charges": "-1/-2", "above_valence_band_eV": 0.13, "below_conduction_band_eV": 1.56, "kind": "shallow acceptor"}], "formation_energy_with_fermi_level_at_valence_band_top_eV": {"0": 3.18, "-1": 3.21, "-2": 3.34}, "formation_energy_with_fermi_level_in_mid_gap_eV": 1.66, "growth_for_these_energies": {"favours_the_defect": "most", "chemical_potentials_from_elements_at_0_K_eV": {"Sr": -2.36}, "in_equilibrium_with": ["the phases into which the crystal would decompose, in its place", "solid SrF₂ from the Materials Project", "solid SrMg₂Sb₂ from the Materials Project", "solid MgF₂ from the Materials Project", "solid Sr₂Sb₃ from the Materials Project"]}, "opposite_growth": {"chemical_potentials_from_elements_at_0_K_eV": {"Sr": -0.94}, "in_equilibrium_with": ["the phases into which the crystal would decompose, in its place", "elemental Mg", "solid SrMg₂Sb₂ from the Materials Project", "solid Sr₂MgSb₂ from OQMD"], "adds_to_formation_energy_eV": 1.42}}, "structure": {"origin_choice": 2, "cell": {"a": 4.467, "c": 9.442}, "sites": [["Sr", "2c", 0.25, 0.25, 0.3725], ["Mg", "2a", 0.75, 0.25, 0], ["Sb", "2c", 0.25, 0.25, 0.8121], ["F", "2b", 0.75, 0.25, 0.5]], "relaxed_in": "r²SCAN", "starting_structure": "a calculated one from the Alexandria database"}, "ground_state": {"method": "r²SCAN", "program": "our DFT code", "energy_above_hull_meV_per_atom": 24, "magnetic_order": "none"}, "notes_on_the_results": {"notes": ["Aligned by the mean electrostatic potential, HSE06's valence-band top lies 0.20 eV below r²SCAN's, and its conduction-band bottom 0.03 eV below r²SCAN's, whose gap is 1.52 eV with the supercell's settings. These values leave out spin–orbit coupling, which narrows the ground state's gap by 0.17 eV. Unless it is said below, a deep level stays put while those edges move, so its depth changes by that edge's shift.", "The level (0/−1) is shallow: no deeper state of its hole was found by a search that began in PBEsol, and a hydrogen-like model with a calculated band mass of 0.55 free-electron masses binds it by roughly 0.033 eV. The level (−1/−2) is shallow: no deeper state of its hole was found by a search that began in PBEsol, and a hydrogen-like model with a calculated band mass of 0.55 free-electron masses binds it by roughly 0.13 eV.", "At a charge of −2, its 4 nearest F (at first 2.54 Å away) move about 0.35 Å outwards.", "These energies put the crystal 24 meV per atom above its competing phases of other formulas, which is within the functional's error, so it is taken as level with them, which narrows the chemical potentials' range or fixes them.", "F₂ is taken as no richer than at 1000 K and 1 bar, and all else is at 0 K. With the Fermi level less than 0.01 eV below the conduction-band bottom its energy is below zero, so it would form until it had pushed the Fermi level back."], "on_the_method": {"known_error": "This sort of defect wasn't checked systematically, but donors' levels deeper than 0.1 eV were 0.4 eV from measured ones on average, and anion vacancies' 0.6 eV; formation energies were 0.5 eV off for Schottky and Frenkel pairs, nearly all in halides, and a like calculation of neutral oxygen vacancies was 0.8 eV off."}}, "run_times": {"this_property": ["Our DFT code, HSE06 single point with band energies (8 atoms, 75 k-points, bands at 3 k-points): 37 s on 16 vCPUs (AMD EPYC).", "Our DFT code, r²SCAN single point with band energies (8 atoms, 147 k-points, bands at 4 k-points): 7 s on 4 vCPUs (AMD EPYC).", "Our DFT code, r²SCAN DFPT Γ-point phonons, permittivity and Born charges with their ground state (8 atoms, 72 k-points, 200-point k-mesh for the density and further k-points of its own for the field's response): 53 s on 16 vCPUs (AMD EPYC).", "pydefect, finite-size charge corrections, 5 runs: 2 to 4 s each on 4 vCPUs, summing to 14 s.", "Its runs, timed or not, include those on the perfect crystal, and any on an element, but not those behind its hull of competing phases."]}}